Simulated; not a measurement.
{"formula": "Cu2ZnSiS4", "space_group": "Pc", "property": "point defect", "of": {"defect": "Co on Zn's site"}, "method": {"name": "DD-RSH-CAM supercell at one k-point, with the atoms held where r²SCAN left them after a search in PBEsol, and corrected for its size", "program": "VASP 6.6.1, with our DFT code for the band gap and the permittivities, and pydefect 0.10.1 for the correction", "known_error": "Only four levels of V to Ni in semiconductors were checked, which were 0.5 eV from measured ones on average and up to 1.2."}, "notes": ["Charges from +3 to −3 were calculated, in a supercell of 64 atoms whose images lie 11.5 Å apart. There, at one mean-value k-point, away from Γ, VASP relaxed 36 defect structures with PBEsol, and then, with r²SCAN, the best at each charge that the defect held. A relaxation stops, often at its first step in the second functional, once it is predicted to gain under 4 meV more in the first or 8 meV in the second, and that gain is counted. One that runs out of steps may have up to 50 meV left. The size correction (after Kumagai and Oba) uses a static permittivity of 8.5 to 9.0 by axis.", "Where Co has a partly filled d or f shell, its levels are less sure, since its structures and spins are r²SCAN's, and a hybrid too can misplace such a shell.", "Only the nearest neighbours are listed, so longer bonds may be left out.", "The remaining notes are on the crystal's structure and ground state.", "r²SCAN puts Cu's and Ag's filled d levels too high, so such a compound's gap is typically 0.6 to 1.1 eV too narrow, and can close."], "values": {"host_band_gap_eV": 3.73, "stable_charges": [0, -1], "transition_levels": [{"charges": "0/-1", "above_valence_band_eV": 3.55, "below_conduction_band_eV": 0.19}]}, "structure": {"cell": {"a": 6.112, "b": 6.368, "c": 9.575, "beta": 129.64}, "sites": [["Cu", "2a", 0, 0.1542, 0], ["Cu", "2a", 0.2458, 0.329, 0.7508], ["Zn", "2a", 0.747, 0.3254, 0.2467], ["Si", "2a", 0.5033, 0.1732, 0.499], ["S", "2a", 0.1566, 0.175, 0.5034], ["S", "2a", 0.3762, 0.3297, 0.2586], ["S", "2a", 0.6209, 0.1424, 0.9947], ["S", "2a", 0.8625, 0.3263, 0.7397]], "relaxed_in": "r²SCAN", "starting_structure": "a calculated one from the Materials Project"}, "ground_state": {"method": "r²SCAN", "program": "our DFT code", "energy_above_hull_meV_per_atom": 0, "magnetic_order": "none"}, "notes_on_the_results": {"notes": ["VASP then ran DD-RSH-CAM on six of the defect's structures and on the perfect cell, with the atoms held. Those are the states that were stable in r²SCAN or might become so, and the hybrid hasn't tested any other charge. The valence-band top is the perfect cell's highest level, moved by r²SCAN's step from its k-point to the true top, and the gap of 3.7 eV is DD-RSH-CAM's by our DFT code. DD-RSH-CAM's share of exact exchange falls from 100% at short range to 15% at long range, which is the inverse of the crystal's electronic permittivity, and is half way between at 0.4 Å. In our tests DD-RSH-CAM gives Cu₂O its measured gap, but makes those of CuCl, CuBr and CuI 0.5 to 0.8 eV too wide.", "As the Fermi level rises through the gap, the defect's charge goes from 0 to −1. (0/−1) lies 3.55 eV above the valence-band top and 0.19 eV below the conduction-band bottom. No positive state was found to be stable in the gap.", "Counting from the valence-band top, the study from r²SCAN's energies, in HSE06's gap of 3.1 eV, has (0/−1) at 1.95 eV. That puts (0/−1) 1.10 eV below HSE06's conduction-band bottom.", "At a charge of 0, with three unpaired electrons and 96% of the atoms' spin on one Co, it has 4 S at 2.28 to 2.33 Å, where Zn had 4 S at 2.33 Å. At a charge of −1, with two unpaired electrons and 98% of the atoms' spin on one Co, it has 4 S at 2.26 to 2.32 Å, where Zn had 4 S at 2.33 Å.", "In DD-RSH-CAM some of the charge is in a band at a charge of +3, so that state is left out."]}, "run_times": {"this_property": ["Our DFT code, r²SCAN DFPT permittivity and Born charges with their ground state (16 atoms, 54 k-points, further k-points of its own for the field's response): 32 s on 16 vCPUs (AMD EPYC).", "Our DFT code, RPA@r²SCAN dielectric matrix at one q-point with its ground state (16 atoms, 2 k-points, 1,197 empty bands, 150 eV screening cutoff): 21 s on 16 vCPUs (AMD EPYC).", "Our DFT code, DD-RSH-CAM single point (16 atoms, 36 k-points): 90 s on 16 vCPUs (AMD EPYC).", "Our DFT code, DD-RSH-CAM's screened stand-in single point with band energies (16 atoms, 36 k-points, bands at 3 k-points): 3.1 min on 16 vCPUs (Intel Xeon).", "Our DFT code, r²SCAN single point (16 atoms, 36 k-points): 18 s on 4 vCPUs (Intel Xeon Platinum 8488C).", "Our DFT code, HSE06 single point with band energies (16 atoms, 36 k-points, bands at 3 k-points): 1.7 min on 16 vCPUs (AMD EPYC).", "Our DFT code, r²SCAN single point with band energies (16 atoms, 64 k-points, bands at 4 k-points): 24 s on 4 vCPUs (AMD EPYC).", "Our DFT code, r²SCAN DFPT Γ-point phonons, permittivity and Born charges with their ground state (16 atoms, 54 k-points, further k-points of its own for the field's response): 7.7 min on 4 vCPUs (Intel Xeon Platinum 8259CL).", "pydefect, finite-size charge corrections, 45 runs: 1 to 5 s each on 4 vCPUs, summing to 95 s.", "Its runs, timed or not, include those on the perfect crystal, and the semilocal search for the defect's structures."]}}